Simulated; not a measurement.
{"formula": "Zr3Cu4Al2", "space_group": "C2/m", "property": "Bader charges", "method": {"name": "r²SCAN, with Bader's analysis of the density", "program": "our DFT code", "known_error": "In our tests on over 100 crystals, our DFT code's and VASP's mean charges of an element differed by 0.01 e in the median, and by about 0.3 e at most, in perchlorates, where our DFT code's match a calculation with all the electrons."}, "notes": ["Sites are numbered by element in the order of the structure's list, and are given only where an element's atoms differ by 0.05 e or more.", "A Bader charge is not an oxidation state: in a salt it's usually smaller, and in an alloy it also counts how the atoms share the space.", "Our own script averages the atoms' charges, and gives any maximum of the density on a bond between two like atoms of a non-metal or metalloid to those atoms.", "Electrons between the atoms, as in an electride, count as an atom's unless the density has a maximum there."], "values": {"mean_charges_e": {"Zr": 1.45, "Cu": -1.37, "Al": 0.55}, "charges_of_unlike_sites_e": {"Zr1": 1.5, "Zr2": 1.43, "Cu1": -1.5, "Cu2": -1.23}, "mean_basin_volumes_Å3": {"Zr": 15.1, "Cu": 19.2, "Al": 12.9}}, "structure": {"cell": {"a": 9.878, "b": 4.176, "c": 7.987, "beta": 116.09}, "sites": [["Zr", "2a", 0, 0, 0], ["Zr", "4i", 0.3462, 0, 0.3142], ["Cu", "4i", 0.0876, 0, 0.4229], ["Cu", "4i", 0.2903, 0, 0.9535], ["Al", "4i", 0.3693, 0, 0.7036]], "relaxed_in": "r²SCAN", "starting_structure": "a calculated one from the Alexandria database"}, "ground_state": {"method": "r²SCAN", "program": "our DFT code", "energy_above_hull_meV_per_atom": 79, "magnetic_order": "none"}, "run_times": {"this_property": ["Our DFT code, r²SCAN single point with Bader charges (9 atoms, 675 k-points): 18 s on 16 vCPUs (AMD EPYC)."]}}